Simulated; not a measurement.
{"material": "monolayer SnSe on In(001)", "family": "contacts to monolayer semiconductors", "design": {"channel": "SnSe", "contact": "In", "face": "(001)"}, "system": "monolayer SnSe on In(001)", "channel": "SnSe", "contact": "In", "contact_structure": "body-centred tetragonal", "contact_face": "(001)", "method": "One unstrained sheet on a slab of the contact, relaxed in r²SCAN+rVV10 by our DFT code, with 0.1 eV of Gaussian smearing, from a structure that the learned potential PET-MAD had chosen and relaxed. The free sheet's HSE06 band edges, with spin–orbit shifts from r²SCAN in VASP, are placed by the electrostatic potential at the sheet's innermost atoms. The values are the cells' weighted mean.", "check_against_measurements": {"summary": "Against published spectra of 18 monolayers on clean conductors (such as those of Bruix et al.), hole barriers were 0.20 eV off (root mean square, and 0.64 at worst), and the change from one channel to another 0.13 eV off, while three monolayer transistors' electron barriers (Xing et al. and Liu et al.) were 0.16 to 0.63 eV under the calculated ones. The change from one contact to another is much less sure: in those spectra it was 0.23 eV off, no better than predicting no change (0.20), and in devices, mostly of thicker flakes that were calculated as one sheet, it was 0.34 eV off against 0.42, a gain that rests on one laboratory's series, with only 5 of 14 large calculated changes measured at half their size or more. One more measured contact gave no result, as its relaxation didn't settle. A later comparison, with one spectrum each of MoSSe, WSSe, PtTe₂, phosphorene, arsenene and PbI₂ (such as that of Sakano et al.), was worse: their hole barriers were 0.38 eV off (0.73 for phosphorene), and a change of channel 0.41 eV, against 0.73 for predicting none. Beyond those, only the dichalcogenides of Mo and W, PtSe₂, InSe and GaSe were compared. The other properties, the metallic compounds and most of the other contacts weren't.", "properties": {"electron barrier": {"bar": "missed, with an error of 0.23 eV in a change of contact in spectra, against 0.20 for predicting no change, though it met the bar in devices and, over all the spectra, for a change of channel", "least_change_taken_as_resolved": "0.45 eV"}, "hole barrier": {"bar": "missed, with an error of 0.23 eV in a change of contact in spectra, against 0.20 for predicting no change, though it met the bar in devices and, over all the spectra, for a change of channel", "least_change_taken_as_resolved": "0.45 eV"}}, "failed": {"a barrier's change between two contacts, against spectra": "an error in a change of 0.23 eV, against a bar of 0.40 and 0.20 for predicting no change, though it beat that against devices"}}, "limits": "This is an ideal, clean and static contact to an undoped sheet, unlike a metal that is evaporated straight onto one. The free sheet's edges are moved rigidly, which leaves out the contact's screening of the gap and the mixing of their states. Barriers read from transistors can be far lower. Only pure Fe, Co and Ni have spin, and no charge density wave is looked for, though a contact's free top layer can relax into one. The sheet can shift one thin slab's work function by up to about 0.3 eV.", "definitions": "The electron barrier is the sheet's conduction edge less the Fermi level, and the hole barrier the Fermi level less its valence edge. The spacing is between the two facing planes of atoms. The work of separation parts the two without letting either relax.", "free_sheet": {"structure": "puckered", "lattice_A": [4.163, 4.5], "ionisation_energy_eV": 4.752, "electron_affinity_eV": 3.206}, "values": {"electron_barrier_eV": 0.593, "hole_barrier_eV": 0.952, "work_function_of_slab_underside_eV": 3.973, "vacuum_level_change_on_adding_sheet_eV": -0.021, "rigid_work_of_separation_J_per_m2": 0.508, "spacing_between_outer_planes_A": 3.091}, "cells": [{"contact_thickness": "4 planes", "contact_strains": [0.0036, -0.0246], "area_A2": 131.15, "weight": 0.5, "values": {"electron_barrier_eV": 0.587, "hole_barrier_eV": 0.959, "work_function_of_slab_underside_eV": 3.978, "vacuum_level_change_on_adding_sheet_eV": -0.032, "rigid_work_of_separation_J_per_m2": 0.506, "spacing_between_outer_planes_A": 3.09}, "largest_force_eV_per_A": 0.019, "structure_from_learned_potential": {"cell_A": [[4.163, 9.0, 0.0], [-12.489, 4.5, 0.0], [0.0, 0.0, 27.646]], "symbols": ["Sn", "Sn", "Se", "Se", "Sn", "Sn", "Se", "Se", "Sn", "Sn", "Se", "Se", "Sn", "Sn", "Se", "Se", "Sn", "Sn", "Se", "Se", "Sn", "Sn", "Se", "Se", "Sn", "Sn", "Se", "Se", "In", "In", "In", "In", "In", "In", "In", "In", "In", "In", "In", "In", "In", "In", "In", "In", "In", "In", "In", "In", "In", "In", "In", "In", "In", "In", "In", "In", "In", "In", "In", "In", "In", "In", "In", "In", "In", "In", "In", "In", "In", "In", "In", "In", "In", "In", "In", "In", "In", "In", "In", "In"], "positions_A": [[-13.594, 13.5, 17.667], [-11.536, 15.727, 20.618], [-13.612, 13.843, 20.375], [-11.539, 16.062, 17.888], [-13.619, 17.974, 17.686], [-11.531, 20.229, 20.607], [-13.615, 18.356, 20.396], [-11.528, 20.575, 17.868], [-9.445, 13.49, 17.658], [-7.377, 15.733, 20.619], [-9.453, 13.848, 20.376], [-7.369, 16.06, 17.88], [-9.456, 17.978, 17.668], [-7.37, 20.225, 20.595], [-9.452, 18.342, 20.381], [-7.367, 20.574, 17.858], [-5.29, 8.952, 17.704], [-3.203, 11.234, 20.646], [-5.287, 9.349, 20.396], [-3.211, 11.57, 17.939], [-5.287, 13.464, 17.727], [-3.207, 15.745, 20.616], [-5.288, 13.856, 20.426], [-3.208, 16.057, 17.883], [-5.287, 17.952, 17.663], [-3.216, 20.236, 20.632], [-5.288, 18.342, 20.373], [-3.209, 20.578, 17.92], [0.953, 9.343, 14.504], [0.634, 6.241, 14.687], [0.359, 3.113, 14.628], [0.001, -0.006, 14.551], [-2.254, 9.691, 14.62], [-2.584, 6.552, 14.69], [-2.844, 3.435, 14.606], [-5.437, 10.035, 14.673], [-5.764, 6.906, 14.52], [-6.077, 3.79, 14.565], [-8.627, 10.378, 14.697], [-8.948, 7.257, 14.511], [-9.288, 4.144, 14.567], [2.402, 7.616, 12.034], [2.082, 4.5, 12.034], [-10.728, 5.885, 12.034], [-6.885, 11.77, 12.034], [-0.801, 7.962, 12.034], [-1.121, 4.846, 12.034], [-1.441, 1.731, 12.034], [-4.003, 8.308, 12.034], [-4.323, 5.193, 12.034], [-4.644, 2.077, 12.034], [-7.205, 8.654, 12.034], [-7.526, 5.539, 12.034], [-3.683, 11.424, 12.034], [-8.646, 10.385, 9.526], [-8.967, 7.27, 9.526], [-9.287, 4.154, 9.526], [-5.444, 10.039, 9.526], [0.64, 6.231, 9.526], [0.32, 3.116, 9.526], [0.0, 0.0, 9.526], [-2.562, 6.577, 9.526], [-2.882, 3.462, 9.526], [0.961, 9.347, 9.526], [-5.764, 6.924, 9.526], [-6.085, 3.808, 9.526], [-2.242, 9.693, 9.526], [-7.205, 8.654, 7.0], [-7.526, 5.539, 7.0], [-3.683, 11.424, 7.0], [-4.003, 8.308, 7.0], [2.082, 4.5, 7.0], [-10.728, 5.885, 7.0], [-6.885, 11.77, 7.0], [-1.121, 4.846, 7.0], [-1.441, 1.731, 7.0], [2.402, 7.616, 7.0], [-4.323, 5.193, 7.0], [-4.644, 2.077, 7.0], [-0.801, 7.962, 7.0]]}, "structure_after_dft": {"cell_A": [[4.163, 9.0, 0.0], [-12.489, 4.5, 0.0], [0.0, 0.0, 27.646]], "symbols": ["Sn", "Sn", "Se", "Se", "Sn", "Sn", "Se", "Se", "Sn", "Sn", "Se", "Se", "Sn", "Sn", "Se", "Se", "Sn", "Sn", "Se", "Se", "Sn", "Sn", "Se", "Se", "Sn", "Sn", "Se", "Se", "In", "In", "In", "In", "In", "In", "In", "In", "In", "In", "In", "In", "In", "In", "In", "In", "In", "In", "In", "In", "In", "In", "In", "In", "In", "In", "In", "In", "In", "In", "In", "In", "In", "In", "In", "In", "In", "In", "In", "In", "In", "In", "In", "In", "In", "In", "In", "In", "In", "In", "In", "In"], "positions_A": [[-13.611, 13.503, 17.631], [-11.535, 15.713, 20.574], [-13.612, 13.849, 20.345], [-11.538, 16.061, 17.86], [-13.624, 17.968, 17.642], [-11.528, 20.207, 20.571], [-13.612, 18.352, 20.362], [-11.531, 20.582, 17.854], [-9.45, 13.485, 17.623], [-7.379, 15.713, 20.578], [-9.453, 13.848, 20.344], [-7.37, 16.058, 17.858], [-9.458, 17.976, 17.617], [-7.371, 20.207, 20.553], [-9.45, 18.344, 20.333], [-7.371, 20.578, 17.836], [-5.296, 8.968, 17.665], [-3.203, 11.218, 20.593], [-5.288, 9.35, 20.365], [-3.21, 11.571, 17.894], [-5.296, 13.46, 17.677], [-3.205, 15.719, 20.584], [-5.29, 13.854, 20.388], [-3.204, 16.066, 17.871], [-5.294, 17.956, 17.622], [-3.217, 20.217, 20.579], [-5.292, 18.344, 20.332], [-3.207, 20.577, 17.878], [0.928, 9.349, 14.49], [0.613, 6.244, 14.643], [0.393, 3.118, 14.585], [0.002, 0.027, 14.496], [-2.293, 9.671, 14.542], [-2.606, 6.548, 14.652], [-2.832, 3.434, 14.552], [-5.469, 10.052, 14.58], [-5.77, 6.902, 14.515], [-6.07, 3.767, 14.498], [-8.65, 10.413, 14.602], [-8.924, 7.256, 14.507], [-9.279, 4.143, 14.49], [2.402, 7.616, 12.034], [2.082, 4.5, 12.034], [-10.728, 5.885, 12.034], [-6.885, 11.77, 12.034], [-0.801, 7.962, 12.034], [-1.121, 4.846, 12.034], [-1.441, 1.731, 12.034], [-4.003, 8.308, 12.034], [-4.323, 5.193, 12.034], [-4.644, 2.077, 12.034], [-7.205, 8.654, 12.034], [-7.526, 5.539, 12.034], [-3.683, 11.424, 12.034], [-8.646, 10.385, 9.575], [-8.967, 7.27, 9.575], [-9.287, 4.154, 9.575], [-5.444, 10.039, 9.575], [0.64, 6.231, 9.575], [0.32, 3.116, 9.575], [0.0, 0.0, 9.575], [-2.562, 6.577, 9.575], [-2.882, 3.462, 9.575], [0.961, 9.347, 9.575], [-5.764, 6.924, 9.575], [-6.085, 3.808, 9.575], [-2.242, 9.693, 9.575], [-7.205, 8.654, 7.082], [-7.526, 5.539, 7.082], [-3.683, 11.424, 7.082], [-4.003, 8.308, 7.082], [2.082, 4.5, 7.082], [-10.728, 5.885, 7.082], [-6.885, 11.77, 7.082], [-1.121, 4.846, 7.082], [-1.441, 1.731, 7.082], [2.402, 7.616, 7.082], [-4.323, 5.193, 7.082], [-4.644, 2.077, 7.082], [-0.801, 7.962, 7.082]]}}, {"contact_thickness": "5 planes", "contact_strains": [0.0036, -0.0246], "area_A2": 131.15, "weight": 0.5, "values": {"electron_barrier_eV": 0.6, "hole_barrier_eV": 0.945, "work_function_of_slab_underside_eV": 3.968, "vacuum_level_change_on_adding_sheet_eV": -0.011, "rigid_work_of_separation_J_per_m2": 0.509, "spacing_between_outer_planes_A": 3.093}, "largest_force_eV_per_A": 0.014, "structure_from_learned_potential": {"cell_A": [[4.163, 9.0, 0.0], [-12.489, 4.5, 0.0], [0.0, 0.0, 30.21]], "symbols": ["Sn", "Sn", "Se", "Se", "Sn", "Sn", "Se", "Se", "Sn", "Sn", "Se", "Se", "Sn", "Sn", "Se", "Se", "Sn", "Sn", "Se", "Se", "Sn", "Sn", "Se", "Se", "Sn", "Sn", "Se", "Se", "In", "In", "In", "In", "In", "In", "In", "In", "In", "In", "In", "In", "In", "In", "In", "In", "In", "In", "In", "In", "In", "In", "In", "In", "In", "In", "In", "In", "In", "In", "In", "In", "In", "In", "In", "In", "In", "In", "In", "In", "In", "In", "In", "In", "In", "In", "In", "In", "In", "In", "In", "In", "In", "In", "In", "In", "In", "In", "In", "In", "In", "In", "In", "In", "In"], "positions_A": [[-13.599, 13.501, 20.219], [-11.537, 15.72, 23.176], [-13.614, 13.838, 22.929], [-11.543, 16.054, 20.448], [-13.623, 17.967, 20.236], [-11.534, 20.222, 23.167], [-13.616, 18.35, 22.946], [-11.532, 20.571, 20.429], [-9.444, 13.488, 20.206], [-7.38, 15.724, 23.18], [-9.454, 13.845, 22.925], [-7.369, 16.053, 20.442], [-9.458, 17.969, 20.219], [-7.371, 20.222, 23.148], [-9.453, 18.34, 22.931], [-7.369, 20.574, 20.412], [-5.291, 8.95, 20.261], [-3.206, 11.225, 23.21], [-5.29, 9.344, 22.954], [-3.216, 11.563, 20.503], [-5.289, 13.46, 20.282], [-3.208, 15.734, 23.179], [-5.289, 13.85, 22.98], [-3.207, 16.051, 20.447], [-5.286, 17.941, 20.214], [-3.22, 20.229, 23.191], [-5.289, 18.341, 22.922], [-3.209, 20.576, 20.478], [0.943, 9.354, 17.04], [0.636, 6.25, 17.227], [0.353, 3.123, 17.159], [-0.007, 0.006, 17.098], [-2.261, 9.7, 17.163], [-2.578, 6.556, 17.228], [-2.843, 3.442, 17.14], [-5.445, 10.045, 17.225], [-5.761, 6.914, 17.055], [-6.074, 3.798, 17.115], [-8.633, 10.386, 17.248], [-8.952, 7.262, 17.047], [-9.288, 4.152, 17.122], [2.402, 7.616, 14.591], [2.082, 4.5, 14.591], [-10.728, 5.885, 14.591], [-6.885, 11.77, 14.591], [-0.801, 7.962, 14.591], [-1.121, 4.846, 14.591], [-1.441, 1.731, 14.591], [-4.003, 8.308, 14.591], [-4.323, 5.193, 14.591], [-4.644, 2.077, 14.591], [-7.205, 8.654, 14.591], [-7.526, 5.539, 14.591], [-3.683, 11.424, 14.591], [-8.646, 10.385, 12.052], [-8.967, 7.27, 12.052], [-9.287, 4.154, 12.052], [-5.444, 10.039, 12.052], [0.64, 6.231, 12.052], [0.32, 3.116, 12.052], [0.0, 0.0, 12.052], [-2.562, 6.577, 12.052], [-2.882, 3.462, 12.052], [0.961, 9.347, 12.052], [-5.764, 6.924, 12.052], [-6.085, 3.808, 12.052], [-2.242, 9.693, 12.052], [-7.205, 8.654, 9.522], [-7.526, 5.539, 9.522], [-3.683, 11.424, 9.522], [-4.003, 8.308, 9.522], [2.082, 4.5, 9.522], [-10.728, 5.885, 9.522], [-6.885, 11.77, 9.522], [-1.121, 4.846, 9.522], [-1.441, 1.731, 9.522], [2.402, 7.616, 9.522], [-4.323, 5.193, 9.522], [-4.644, 2.077, 9.522], [-0.801, 7.962, 9.522], [-5.764, 6.924, 7.0], [-6.085, 3.808, 7.0], [-2.242, 9.693, 7.0], [-2.562, 6.577, 7.0], [-8.967, 7.27, 7.0], [-9.287, 4.154, 7.0], [-5.444, 10.039, 7.0], [0.32, 3.116, 7.0], [0.0, 0.0, 7.0], [-8.646, 10.385, 7.0], [-2.882, 3.462, 7.0], [0.961, 9.347, 7.0], [0.64, 6.231, 7.0]]}, "structure_after_dft": {"cell_A": [[4.163, 9.0, 0.0], [-12.489, 4.5, 0.0], [0.0, 0.0, 30.21]], "symbols": ["Sn", "Sn", "Se", "Se", "Sn", "Sn", "Se", "Se", "Sn", "Sn", "Se", "Se", "Sn", "Sn", "Se", "Se", "Sn", "Sn", "Se", "Se", "Sn", "Sn", "Se", "Se", "Sn", "Sn", "Se", "Se", "In", "In", "In", "In", "In", "In", "In", "In", "In", "In", "In", "In", "In", "In", "In", "In", "In", "In", "In", "In", "In", "In", "In", "In", "In", "In", "In", "In", "In", "In", "In", "In", "In", "In", "In", "In", "In", "In", "In", "In", "In", "In", "In", "In", "In", "In", "In", "In", "In", "In", "In", "In", "In", "In", "In", "In", "In", "In", "In", "In", "In", "In", "In", "In", "In"], "positions_A": [[-13.607, 13.499, 20.122], [-11.536, 15.707, 23.066], [-13.615, 13.844, 22.833], [-11.543, 16.056, 20.359], [-13.616, 17.968, 20.148], [-11.529, 20.206, 23.047], [-13.616, 18.349, 22.863], [-11.538, 20.587, 20.335], [-9.449, 13.478, 20.12], [-7.384, 15.708, 23.072], [-9.456, 13.838, 22.838], [-7.376, 16.04, 20.356], [-9.455, 17.96, 20.097], [-7.376, 20.197, 23.033], [-9.456, 18.335, 22.809], [-7.374, 20.577, 20.323], [-5.297, 8.969, 20.169], [-3.205, 11.216, 23.088], [-5.291, 9.347, 22.871], [-3.213, 11.576, 20.395], [-5.296, 13.46, 20.191], [-3.21, 15.721, 23.068], [-5.291, 13.847, 22.902], [-3.209, 16.063, 20.355], [-5.3, 17.942, 20.112], [-3.224, 20.211, 23.073], [-5.295, 18.334, 22.824], [-3.209, 20.575, 20.376], [0.932, 9.359, 16.995], [0.637, 6.246, 17.118], [0.348, 3.114, 17.065], [0.02, 0.022, 17.002], [-2.306, 9.694, 17.051], [-2.569, 6.559, 17.116], [-2.862, 3.44, 17.051], [-5.479, 10.056, 17.082], [-5.757, 6.905, 17.008], [-6.077, 3.78, 17.004], [-8.648, 10.414, 17.079], [-8.948, 7.258, 16.994], [-9.268, 4.147, 17.003], [2.402, 7.616, 14.569], [2.082, 4.5, 14.569], [-10.728, 5.885, 14.569], [-6.885, 11.77, 14.569], [-0.801, 7.962, 14.569], [-1.121, 4.846, 14.569], [-1.441, 1.731, 14.569], [-4.003, 8.308, 14.569], [-4.323, 5.193, 14.569], [-4.644, 2.077, 14.569], [-7.205, 8.654, 14.569], [-7.526, 5.539, 14.569], [-3.683, 11.424, 14.569], [-8.646, 10.385, 12.096], [-8.967, 7.27, 12.096], [-9.287, 4.154, 12.096], [-5.444, 10.039, 12.096], [0.64, 6.231, 12.096], [0.32, 3.116, 12.096], [0.0, 0.0, 12.096], [-2.562, 6.577, 12.096], [-2.882, 3.462, 12.096], [0.961, 9.347, 12.096], [-5.764, 6.924, 12.096], [-6.085, 3.808, 12.096], [-2.242, 9.693, 12.096], [-7.205, 8.654, 9.64], [-7.526, 5.539, 9.64], [-3.683, 11.424, 9.64], [-4.003, 8.308, 9.64], [2.082, 4.5, 9.64], [-10.728, 5.885, 9.64], [-6.885, 11.77, 9.64], [-1.121, 4.846, 9.64], [-1.441, 1.731, 9.64], [2.402, 7.616, 9.64], [-4.323, 5.193, 9.64], [-4.644, 2.077, 9.64], [-0.801, 7.962, 9.64], [-5.764, 6.924, 7.176], [-6.085, 3.808, 7.176], [-2.242, 9.693, 7.176], [-2.562, 6.577, 7.176], [-8.967, 7.27, 7.176], [-9.287, 4.154, 7.176], [-5.444, 10.039, 7.176], [0.32, 3.116, 7.176], [0.0, 0.0, 7.176], [-8.646, 10.385, 7.176], [-2.882, 3.462, 7.176], [0.961, 9.347, 7.176], [0.64, 6.231, 7.176]]}}], "run_times": ["starting structure from the learned potential PET-MAD, 2 runs (80 to 93 atoms): 24 to 35 s each on 16 vCPUs (AMD EPYC, Intel Xeon).", "r²SCAN+rVV10 relaxation in our DFT code, 2 runs (80 to 93 atoms): 563 to 681 s each on 16 vCPUs (AMD EPYC).", "r²SCAN+rVV10 single point in our DFT code, 2 runs (80 to 93 atoms): 119 to 160 s each on 60 vCPUs (AMD EPYC).", "r²SCAN+rVV10 single points on the whole and its two parts in our DFT code, 2 runs (80 to 93 atoms): 224 to 370 s each on 16 vCPUs (AMD EPYC)."]}